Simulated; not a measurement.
{"formula": "C14H8Br2", "space_group": "C2/c", "property": "effective masses", "method": {"name": "r²SCAN+rVV10 without spin–orbit coupling or phonons, as the bare bands' conductivity masses, averaged over each edge's carriers at 300 K", "program": "The DFT code and BoltzTraP2 26.3.1"}, "notes": ["A carrier's mass is the harmonic mean over directions.", "The distance to the next band is the least at one k-point, among the states within 0.1 eV of the edge.", "Coordinates of k are in the reciprocal axes of the conventional cell.", "The remaining notes are on the crystal's structure and ground state.", "In a crystal of molecules, the gap in r²SCAN+rVV10 was typically 35 to 45% narrower than by G₀W₀ in our tests."], "values": {"electron_mass_mₑ": 3.5, "electron_masses_by_direction_mₑ": {"normal to the bc plane": 2.1, "along b": 3.3, "along c": 11}, "electron_density_of_states_mass_mₑ": 5.6, "effective_density_of_conduction_states_at_300_K_per_cm3": 3.3e+20, "conduction_bottom_at": "near k = (0, 0.28, 0)", "distance_to_the_next_conduction_band_eV": 0.08, "hole_mass_mₑ": 3.3, "hole_masses_by_direction_mₑ": {"at 11° from c": 2.8, "along b": 2.9, "at 11° from the normal to the bc plane": 4.7}, "hole_density_of_states_mass_mₑ": 4.2, "effective_density_of_valence_states_at_300_K_per_cm3": 2.2e+20, "valence_top_at": "near k = (0.17, 0, −0.32)", "distance_to_the_next_valence_band_eV": 0.0}, "structure": {"cell": {"a": 17.744, "b": 9.017, "c": 7.087, "beta": 111.96}, "sites": [["C", "8f", 0.0395, 0.2103, 0.3161], ["C", "8f", 0.0417, 0.0613, 0.8206], ["C", "8f", 0.0831, 0.0752, 0.389], ["C", "8f", 0.0842, 0.194, 0.8951], ["C", "8f", 0.1649, 0.0728, 0.5246], ["C", "8f", 0.1638, 0.1936, 0.029], ["C", "8f", 0.2046, 0.059, 0.0936], ["H", "8f", 0.0538, 0.2994, 0.8478], ["H", "8f", 0.1965, 0.1768, 0.5746], ["H", "8f", 0.1948, 0.2976, 0.0845], ["H", "8f", 0.2326, 0.4413, 0.8017], ["Br", "8f", 0.0947, 0.3916, 0.4104]], "relaxed_in": "r²SCAN+rVV10", "starting_structure": "a measured one from the Crystallography Open Database"}, "ground_state": {"method": "r²SCAN+rVV10", "program": "dft", "energy_above_hull_meV_per_atom": 164, "magnetic_order": "none"}, "notes_on_the_results": {"on_the_method": {"known_error": "We have no test on crystals of molecules or on bands as narrow as its electrons' and holes', whose masses depend strongly on the functional, and whose real carriers often hop as small polarons."}}, "run_times": {"this_property": ["r²SCAN+rVV10 single point with band energies, 7 runs (48 atoms, 24 k-points): from 6 s (bands at 37 k-points) to 52 s (bands at 320 k-points) on 16 vCPUs, summing to 3.5 min.", "BoltzTraP2, band interpolation and Boltzmann transport (48 atoms, 7 bands, 539 irreducible k-points): 11 s on 4 vCPUs (AMD EPYC).", "Together these used 56 vCPU-minutes."]}}